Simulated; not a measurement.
{"material": "amorphous Ta₀.₉Ca₀.₁O₂.₃₅ on SiGe₃", "family": "amorphous insulators on silicon, germanium and other cubic channels", "design": {"channel": "SiGe3", "host": "Ta", "guest": "Ca", "share": 0.1, "nitrogen": 0}, "what": "one cell of amorphous Ta₀.₉Ca₀.₁O₂.₃₅", "formula": "Ca3Ta26O68", "method": "Quenched from the melt with the learned potential PET-MAD, which also gave the vibrations, and relaxed with its cell in r²SCAN (our DFT code). The gap with vibrations is from one snapshot, so its difference from the gap at rest is noisy. A gap is at Γ. It passes over one filled level for every 20 anions, and up to as many empty ones that are spread over fewer than ten atoms. The optical permittivity is from r²SCAN in VASP.", "check_against_measurements": {"summary": "This method failed its check, against internal photoemission from one group on 12 channels and photoemission from seven groups on silicon. Between channels, a change in the insulator's conduction edge over the channel's valence edge was 0.68 eV off (root mean square), where 0.5 was allowed and predicting no change gives 0.70. A change of insulator was 0.69 eV off for electrons, against 0.64, and 0.87 for holes, against 0.92. Without silica, both were about twice as far off as predicting no change. Against internal photoemission, the conduction edges of insulators other than silica lay 0.5 eV too low on silicon, on average, and 0.5 eV too high on germanium. Barriers for holes were 0.7 eV too high on average, and Al₂O₃'s and HfO₂'s on silicon 0.9 to 2.3 eV too high. Nine of the alloy channels weren't compared, SiGe among them. The channel's gap, which the barrier for electrons subtracts, is unchecked, as are the density, the permittivity and the bonds.", "properties": {}}, "caveats": ["By our own rule, a cell is partly crystallised if its cations' strongest Bragg peak is over half a perfect crystal's. Glassy ones have 0.15 to 0.4 of it, and some lie between.", "The hybrid's gaps of these glasses can miss those of real films by about 2 eV either way. Silica's is 9.9 eV against a measured 8.9 (Afanas'ev and Stesmans, 2000)."], "quench_ps": 14.1, "partly_crystallised": false, "density_g_cm3": 6.851, "optical_permittivity_zz": 3.899, "gap_ev": {"r2scan": 4.023, "hse06": 5.076, "dielectric_dependent_pbe0": 5.902, "dielectric_dependent_pbe0_with_vibrations": 5.668}, "cations": {"Ca": {"anions_around": 7.0, "median_bond_angstrom": 2.46}, "Ta": {"anions_around": 5.615, "median_bond_angstrom": 1.952}}, "largest_force_left_ev_angstrom": 0.04, "structure_from_learned_potential": {"lattice_angstrom": [[11.356, 0.0, 0.0], [0.0, 11.356, 0.0], [0.0, 0.0, 11.356]], "sites_fractional": [["Ca", 0.1639, 0.9156, 0.8579], ["O", 0.4518, 0.5047, 0.8361], ["O", 0.8982, 0.7337, 0.3233], ["O", 0.326, 0.1636, 0.1287], ["Ta", 0.9001, 0.8401, 0.7685], ["Ta", 0.5573, 0.3048, 0.3778], ["Ta", 0.0444, 0.6506, 0.3601], ["Ta", 0.0802, 0.6069, 0.8724], ["O", 0.8045, 0.4793, 0.1039], ["O", 0.6771, 0.2838, 0.4869], ["O", 0.954, 0.3195, 0.9646], ["Ta", 0.227, 0.2231, 0.8589], ["O", 0.6258, 0.4164, 0.267], ["O", 0.3945, 0.7778, 0.1743], ["O", 0.1476, 0.1906, 0.2536], ["Ta", 0.5532, 0.7679, 0.1321], ["Ta", 0.2673, 0.3126, 0.1862], ["O", 0.5708, 0.8389, 0.6329], ["Ta", 0.1003, 0.9295, 0.5352], ["O", 0.4097, 0.3982, 0.1429], ["O", 0.4955, 0.9603, 0.4043], ["O", 0.0513, 0.867, 0.6823], ["O", 0.123, 0.7327, 0.2208], ["O", 0.1452, 0.1307, 0.9816], ["O", 0.7103, 0.8547, 0.4336], ["Ta", 0.3508, 0.0504, 0.4259], ["O", 0.1863, 0.388, 0.5731], ["O", 0.3626, 0.5663, 0.5983], ["Ta", 0.3299, 0.6168, 0.7503], ["Ta", 0.6309, 0.4861, 0.8205], ["Ca", 0.8522, 0.423, 0.4526], ["O", 0.5794, 0.805, 0.978], ["O", 0.8257, 0.0733, 0.3005], ["O", 0.9419, 0.7023, 0.843], ["Ta", 0.4459, 0.107, 0.7459], ["Ta", 0.6455, 0.5008, 0.1292], ["O", 0.9533, 0.5954, 0.49], ["Ta", 0.9685, 0.4209, 0.1247], ["O", 0.6158, 0.91, 0.194], ["O", 0.6049, 0.4218, 0.9797], ["Ta", 0.9856, 0.1385, 0.299], ["O", 0.7383, 0.8737, 0.8068], ["O", 0.8471, 0.7874, 0.613], ["O", 0.2989, 0.3305, 0.9641], ["O", 0.7985, 0.4624, 0.8423], ["O", 0.9904, 0.5091, 0.2663], ["Ta", 0.6126, 0.9487, 0.5227], ["O", 0.2391, 0.9163, 0.0635], ["O", 0.9994, 0.2526, 0.4408], ["O", 0.0968, 0.2622, 0.7587], ["O", 0.1576, 0.7408, 0.9608], ["O", 0.7071, 0.0755, 0.5859], ["Ta", 0.8126, 0.7132, 0.4661], ["O", 0.7238, 0.5829, 0.4653], ["Ta", 0.921, 0.3585, 0.805], ["Ta", 0.2907, 0.467, 0.4757], ["O", 0.6079, 0.1886, 0.2507], ["O", 0.1356, 0.3801, 0.1215], ["O", 0.3542, 0.2534, 0.7496], ["O", 0.2728, 0.0012, 0.2916], ["O", 0.0866, 0.7887, 0.4535], ["O", 0.964, 0.9526, 0.8708], ["O", 0.9257, 0.2776, 0.2081], ["O", 0.236, 0.1676, 0.4987], ["O", 0.1793, 0.6788, 0.7366], ["Ta", 0.2355, 0.7476, 0.11], ["O", 0.5909, 0.1833, 0.7655], ["Ta", 0.3811, 0.4864, 0.9984], ["Ca", 0.9221, 0.1143, 0.9749], ["O", 0.4595, 0.0634, 0.5911], ["Ta", 0.1049, 0.2296, 0.5686], ["O", 0.8681, 0.3314, 0.6339], ["Ta", 0.5804, 0.8185, 0.8066], ["O", 0.4564, 0.4172, 0.4458], ["O", 0.5079, 0.5974, 0.0594], ["O", 0.2014, 0.5839, 0.4051], ["Ta", 0.1945, 0.0587, 0.1385], ["O", 0.0282, 0.4822, 0.7724], ["O", 0.2842, 0.5884, 0.088], ["O", 0.2922, 0.0656, 0.8261], ["O", 0.6355, 0.6469, 0.7902], ["O", 0.7467, 0.0894, 0.0582], ["O", 0.0235, 0.0405, 0.1594], ["O", 0.6381, 0.3853, 0.6925], ["O", 0.2631, 0.9435, 0.5348], ["O", 0.0577, 0.0825, 0.6228], ["Ta", 0.6944, 0.0606, 0.2023], ["O", 0.4329, 0.1912, 0.3836], ["O", 0.2655, 0.369, 0.3385], ["Ta", 0.7206, 0.23, 0.6652], ["O", 0.5035, 0.9674, 0.821], ["O", 0.023, 0.544, 0.0123], ["O", 0.8227, 0.2039, 0.7973], ["O", 0.6633, 0.6577, 0.195], ["O", 0.0321, 0.0177, 0.4064], ["O", 0.4138, 0.7469, 0.7972], ["O", 0.2483, 0.5329, 0.8816]]}, "structure_after_r2scan": {"lattice_angstrom": [[10.92, -0.0, -0.011], [-0.0, 11.32, -0.281], [-0.011, -0.281, 11.602]], "sites_fractional": [["Ca", 0.1837, 0.9014, 0.8592], ["O", 0.4487, 0.515, 0.8113], ["O", 0.8839, 0.7191, 0.3267], ["O", 0.3496, 0.1718, 0.1167], ["Ta", 0.9088, 0.8524, 0.7675], ["Ta", 0.5444, 0.3085, 0.3931], ["Ta", 0.0418, 0.6555, 0.3613], ["Ta", 0.0663, 0.6127, 0.884], ["O", 0.7808, 0.4429, 0.0998], ["O", 0.6851, 0.2843, 0.4838], ["O", 0.9851, 0.3118, 0.9538], ["Ta", 0.2177, 0.2211, 0.8642], ["O", 0.6121, 0.4096, 0.2772], ["O", 0.4076, 0.7744, 0.1821], ["O", 0.1647, 0.205, 0.2429], ["Ta", 0.5672, 0.7594, 0.1318], ["Ta", 0.2838, 0.3231, 0.1715], ["O", 0.5719, 0.8394, 0.6466], ["Ta", 0.0965, 0.9496, 0.5275], ["O", 0.4363, 0.4129, 0.1225], ["O", 0.4964, 0.9567, 0.4082], ["O", 0.0568, 0.8944, 0.6768], ["O", 0.1314, 0.7286, 0.2293], ["O", 0.1609, 0.1274, 0.9839], ["O", 0.7053, 0.8414, 0.4392], ["Ta", 0.3479, 0.0443, 0.4394], ["O", 0.1916, 0.3601, 0.5454], ["O", 0.3245, 0.5805, 0.5922], ["Ta", 0.3185, 0.6302, 0.7469], ["Ta", 0.6349, 0.4905, 0.816], ["Ca", 0.8508, 0.4233, 0.4454], ["O", 0.5893, 0.8101, 0.9816], ["O", 0.8245, 0.0887, 0.2913], ["O", 0.9335, 0.7119, 0.8421], ["Ta", 0.4444, 0.0996, 0.7558], ["Ta", 0.6184, 0.481, 0.1321], ["O", 0.9576, 0.5949, 0.4915], ["Ta", 0.9623, 0.4206, 0.1284], ["O", 0.635, 0.9027, 0.1974], ["O", 0.5773, 0.4156, 0.955], ["Ta", 0.9944, 0.139, 0.287], ["O", 0.7437, 0.8948, 0.8086], ["O", 0.8463, 0.786, 0.6202], ["O", 0.2789, 0.3452, 0.9805], ["O", 0.8015, 0.4598, 0.8584], ["O", 0.9624, 0.5054, 0.2693], ["Ta", 0.6089, 0.9398, 0.5302], ["O", 0.2641, 0.913, 0.0652], ["O", 0.9947, 0.2574, 0.4196], ["O", 0.0976, 0.2572, 0.7505], ["O", 0.1448, 0.7428, 0.979], ["O", 0.7102, 0.0716, 0.5733], ["Ta", 0.8088, 0.7046, 0.4762], ["O", 0.7145, 0.5762, 0.4796], ["Ta", 0.9295, 0.3563, 0.8103], ["Ta", 0.2935, 0.4593, 0.4706], ["O", 0.5752, 0.1784, 0.2667], ["O", 0.14, 0.4056, 0.1492], ["O", 0.3751, 0.2551, 0.8022], ["O", 0.2873, 0.0137, 0.289], ["O", 0.068, 0.7978, 0.4545], ["O", 0.9796, 0.9563, 0.8793], ["O", 0.9353, 0.2642, 0.1771], ["O", 0.198, 0.1226, 0.5238], ["O", 0.1668, 0.7036, 0.7583], ["Ta", 0.2424, 0.7462, 0.1156], ["O", 0.5944, 0.185, 0.7409], ["Ta", 0.3883, 0.486, 0.9727], ["Ca", 0.9255, 0.1153, 0.9927], ["O", 0.4482, 0.0422, 0.6051], ["Ta", 0.0616, 0.2308, 0.5707], ["O", 0.9044, 0.3233, 0.6239], ["Ta", 0.5877, 0.8217, 0.8164], ["O", 0.4692, 0.4278, 0.4881], ["O", 0.5201, 0.6033, 0.038], ["O", 0.1927, 0.5591, 0.3883], ["Ta", 0.2212, 0.0603, 0.14], ["O", 0.0301, 0.4865, 0.7728], ["O", 0.2953, 0.5923, 0.0741], ["O", 0.2681, 0.068, 0.7915], ["O", 0.6448, 0.655, 0.7955], ["O", 0.7308, 0.1003, 0.0631], ["O", 0.0438, 0.0364, 0.1522], ["O", 0.6569, 0.3921, 0.6859], ["O", 0.2654, 0.9155, 0.5147], ["O", 0.9853, 0.0881, 0.5925], ["Ta", 0.6826, 0.066, 0.2038], ["O", 0.4264, 0.1946, 0.4422], ["O", 0.3398, 0.3691, 0.3209], ["Ta", 0.7255, 0.2285, 0.6503], ["O", 0.503, 0.9785, 0.8423], ["O", 0.0045, 0.5427, 0.0137], ["O", 0.827, 0.2125, 0.7844], ["O", 0.6532, 0.6354, 0.2038], ["O", 0.0379, 0.0172, 0.3834], ["O", 0.4101, 0.7588, 0.8012], ["O", 0.2432, 0.539, 0.8709]]}, "run_times": ["r²SCAN and HSE06 on the channel's crystal in our DFT code (8 atoms): 227 s on 16 vCPUs (AMD EPYC).", "melt, quench and vibrations of the glass with PET-MAD, 6 runs (97 atoms): 1,862 to 2,019 s each on 4 vCPUs (AMD EPYC).", "r²SCAN relaxation of the glass in our DFT code, 6 runs (97 atoms): 222 to 972 s each on 16 vCPUs (Intel Xeon).", "levels of the glass in our DFT code, once with HSE06 and twice with dielectric-dependent PBE0, 6 runs (97 atoms): 283 to 725 s each on 16 vCPUs (Intel Xeon).", "melt and quench of the insulator on the channel with PET-MAD, 10 runs (224 atoms): 659 to 1,259 s each on 16 vCPUs (AMD EPYC, Intel Xeon).", "r²SCAN relaxation of the stack in our DFT code, 10 runs (224 atoms): 256 to 827 s each on 16 vCPUs (AMD EPYC, Intel Xeon)."]}